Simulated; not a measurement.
{"formula": "Na4CdZnSi4O12", "space_group": "C2", "property": "relaxed structure and formation energy", "method": {"name": "r²SCAN", "program": "dft", "known_error": "On oxides and halides in our tests, it missed measured formation enthalpies by 0.07 eV per atom and volumes by 1% on average. Its competing phases and elements may have used any of our builds. Put on one zero, their energies agreed within 0.13 meV per atom in nine of ten, but about one magnetic run in fifty ended in another state."}, "notes": ["A learned potential took the relaxation's first steps, and DFT finished it. No distortion of lower symmetry was looked for, except any that an order of spins or orbitals brings, so the crystal may be unstable against one.", "The hull is built from a list of measured and predicted phases of these elements, in the same method. Most of those were relaxed by a learned potential and then loosely by DFT, which in a few left the potential's cell as it was.", "A label such as Na1 counts that element's sites, in the structure's order.", "Our list of phases has no other structure of this formula, so none was compared.", "The relaxed crystal is itself among the listed phases, one from the Materials Project.", "The gap in r²SCAN is typically 20 to 30% too narrow, by our tests."], "values": {"formation_energy_eV_per_atom": -2.497, "energy_above_hull_meV_per_atom": 15, "cohesive_energy_eV_per_atom": 5.21, "band_gap_eV": 4.11, "gap_is_direct": false, "least_direct_gap_eV": 4.21, "density_g_per_cm3": 3.28, "volume_Å3_per_atom": 13.21, "magnetic_order": "none", "dimensions_of_bonding": 3, "is_polar": true, "nearest_neighbours_Å": {"Si–O": 1.6, "Zn–O": 1.94, "Cd–O": 2.16, "Na–O": 2.26}, "neighbours": {"Na1": "6 O (5 at 2.26 to 2.57 and 1 at 3.00 Å) and 2 Zn at 3.02 and 3.09 Å [2 more O at 3.38 to 3.47 Å]", "Na2": "5 O at 2.28 to 2.54 Å", "Cd": "4 O (2 at 2.16 and 2 at 2.18 Å) [CdO₄ tetrahedron, angles 102 to 130°]", "Zn": "4 O (2 at 1.94 and 2 at 1.95 Å) [ZnO₄ tetrahedron, angles 103 to 119°]", "Si1 and Si2": "4 O at 1.60 to 1.67 Å [SiO₄ tetrahedron, angles 102 to 115°]", "O1 and O4": "2 Si at 1.67 Å (139 to 140° apart) and 2 Na at 2.42 to 2.57 Å", "O2": "1 Si at 1.61 Å, 1 Zn at 1.95 Å (Si–O–Zn 122°) and 2 Na at 2.34 and 2.38 Å", "O3": "1 Si at 1.61 Å, 1 Cd at 2.16 Å and 2 Na at 2.28 and 2.35 Å", "O5": "1 Si at 1.60 Å, 1 Cd at 2.18 Å and 1 Na at 2.28 Å", "O6": "1 Si at 1.60 Å, 1 Zn at 1.94 Å (Si–O–Zn 131°) and 2 Na at 2.26 and 3.00 Å"}, "shortest_distances_of_other_pairs_Å": {"Na–Si": 3.07, "Zn–Si": 3.11, "Si–Si": 3.12, "Cd–Si": 3.12, "Na–Cd": 3.13, "Na–Na": 3.26}, "lowest_mixture_of_other_formulas": [{"formula": "Na2ZnSi2O6", "space_group": "Fdd2", "share_of_atoms": 0.5, "formation_energy_eV_per_atom": -2.545, "structure_is_from": "the Materials Project"}, {"formula": "Na2Cd3Si3O10", "space_group": "C2/c", "share_of_atoms": 0.273, "formation_energy_eV_per_atom": -2.329, "structure_is_from": "the Materials Project"}, {"formula": "Na2Si2O5", "space_group": "P2_1/c", "share_of_atoms": 0.136, "formation_energy_eV_per_atom": -2.728, "structure_is_from": "the Materials Project"}, {"formula": "Na2SiO3", "space_group": "Cmc2_1", "share_of_atoms": 0.091, "formation_energy_eV_per_atom": -2.555, "structure_is_from": "the Materials Project"}], "energy_above_that_mixture_meV_per_atom": 15}, "structure": {"cell": {"a": 7.101, "b": 7.519, "c": 11.408, "beta": 107.4}, "sites": [["Na", "4c", 0.1496, 0, 0.3537], ["Na", "4c", 0.1865, 0.7342, 0.8355], ["Cd", "2a", 0, 0.9658, 0], ["Zn", "2b", 0, 0.7149, 0.5], ["Si", "4c", 0.1296, 0.4409, 0.3346], ["Si", "4c", 0.2072, 0.2, 0.8268], ["O", "4c", 0.0199, 0.2721, 0.2457], ["O", "4c", 0.0308, 0.5837, 0.6522], ["O", "4c", 0.1287, 0.8447, 0.1781], ["O", "4c", 0.2254, 0.0224, 0.7435], ["O", "4c", 0.2184, 0.144, 0.964], ["O", "4c", 0.2342, 0.8622, 0.538]], "relaxed_in": "r²SCAN", "before_relaxation": {"source": "a calculated one from the Materials Project", "space_group": "C2", "cell": {"a": 7.234, "b": 7.563, "c": 11.577, "beta": 108.18}, "sites": [["Na", "4c", 0.1599, 0, 0.355], ["Na", "4c", 0.1877, 0.7452, 0.841], ["Cd", "2a", 0, 0.9721, 0], ["Zn", "2b", 0, 0.7214, 0.5], ["Si", "4c", 0.132, 0.4468, 0.3347], ["Si", "4c", 0.2032, 0.2017, 0.8249], ["O", "4c", 0.0228, 0.2825, 0.2389], ["O", "4c", 0.0266, 0.5916, 0.6535], ["O", "4c", 0.132, 0.8466, 0.1774], ["O", "4c", 0.212, 0.0312, 0.7328], ["O", "4c", 0.224, 0.1324, 0.9605], ["O", "4c", 0.2417, 0.8581, 0.538]]}}, "notes_on_the_results": {"notes": ["Through its 6 O, Na1 shares edges with 2 Na, 1 Zn and 2 Si, and corners with 2 Na (Na–O–Na 140°), 1 Cd, 1 Zn and 4 Si. Through its 5 O, Na2 shares edges with 2 Na and 1 Si, and corners with 2 Cd, 1 Zn and 5 Si. Through its 4 O, Cd shares corners with 6 Na and 4 Si. Through its 4 O, Zn shares edges with 2 Na, and corners with 4 Na and 4 Si. Through its 4 O, Si1 shares edges with 2 Na, and corners with 4 Na, 2 Zn and 2 Si (Si–O–Si 139 to 140°). Through its 4 O, Si2 shares an edge with 1 Na, and corners with 5 Na, 2 Cd and 2 Si (Si–O–Si 139 to 140°).", "The formation energy is relative to bcc Na, hcp Cd, hcp Zn, diamond Si and O₂ molecules.", "No moments survive from a start with parallel spins.", "The band gap is indirect, from the zone-boundary point k = (0, 1, 0.5) to Γ. The least direct gap lies at Γ. Here k is in the reciprocal axes of the conventional cell."]}, "run_times": {"relaxation_and_ground_state": ["The learned potential PET-MAD, first guess at the structure, which DFT may not use (22 atoms): 14 s on 4 vCPUs (AMD EPYC).", "r²SCAN single point, 2 runs (22 atoms): 10 s (147 k-points) and 15 s (45 k-points, spin-polarised) on 16 vCPUs.", "r²SCAN relaxation (22 atoms, 45 k-points, 4 steps): 6 s on 16 vCPUs (AMD EPYC).", "r²SCAN single point with band energies, 2 runs (22 atoms, 45 k-points): 10 s (bands at 21 k-points) and 14 s (bands at 76 k-points) on 16 vCPUs (Intel Xeon).", "Together these used 16 vCPU-minutes."]}}